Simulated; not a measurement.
{"formula": "Ba2NbWO6", "space_group": "Fm-3m", "property": "vacancy", "of": {"defect": "O vacancy", "charge": 0}, "method": {"name": "r²SCAN+U (U = 3 eV on W) supercell, relaxed in a fixed cell", "program": "dft", "known_error": ""}, "notes": ["It is in an antiferromagnetic supercell of 80 atoms that repeats every 11.6 Å.", "With a U, the energy of elemental O has a shift that is fitted to measured formation enthalpies.", "In the compound the chemical potential of O is at most its element's, and wherever it is lower, the vacancy costs less by as much.", "Only the neutral defect was calculated, though in a crystal with a gap a charged one may cost less.", "The values leave out spin–orbit coupling.", "The remaining notes are on the crystal's structure and ground state.", "The gap in r²SCAN+U may be too narrow, but a U on Mo or W can also open a gap in a crystal that is really a metal.", "The magnetic orders were compared without spin–orbit coupling, which is strong on W, and can change which is lowest.", "r²SCAN+U can choose the wrong magnetic order, or give one to a crystal that really has none."], "caution": "Some of these results are doubtful; see the notes after them.", "structure": {"cell": {"a": 8.22}, "sites": [["Ba", "8c", 0.25, 0.25, 0.25], ["Nb", "4a", 0, 0, 0], ["W", "4b", 0.5, 0.5, 0.5], ["O", "24e", 0.2435, 0, 0]], "relaxed_in": "r²SCAN+U (U = 3 eV on W)", "starting_structure": "a calculated one from the Alexandria database"}, "values": {"formation_energy_with_its_atom_put_in_its_element_eV": 6.36, "element_as": "O₂'s fitted energy", "change_of_net_moment_muB": 0.0}, "ground_state": {"method": "r²SCAN+U", "program": "dft", "energy_above_hull_meV_per_atom": 30, "magnetic_order": "antiferromagnetic"}, "notes_on_the_results": {"notes": ["A magnetic order or a slight distortion makes its O atoms unlike, and this is the cheapest that was calculated.", "Relaxing moves the nearest atoms: 1 Nb by 0.03 Å outwards; 1 W by 0.14 Å inwards.", "The crystal's gap in r²SCAN+U is 0.79 eV, and the vacancy leaves 1.0 electrons in it, about 0.3 eV above the valence band.", "Taken as a simple anion's, the vacancy frees two electrons. A U can hold them on single atoms, so relaxations were started with them on chosen atoms, and with none chosen. In the lowest, no single atom with a U takes up much of them. Every start ended in that state. Other placements may be lower.", "A learned potential (PET-OMat) gave DFT its first guesses, and found no other low minimum by pushing the atoms around this vacancy. Also relaxed: another O, 0.05 eV higher (its largest move is W's 0.13 Å and its highest filled level lies about 0.3 eV above the valence band).", "The remaining notes are on the crystal's structure and ground state.", "The lowest calculated mixture of competing phases rests on the fitted energy of W, with which that metal's compounds are usually off by 0.1 eV for each of its atoms, and seldom by over 0.3. Alloys and other metal-rich compounds of W are left out in r²SCAN+U, and one of them might lower the mixture."]}, "run_times": {"this_property": ["The learned potential PET-OMat, relaxations of a supercell with a vacancy (79 atoms, 2 defect positions): 59 s on 16 vCPUs (AMD EPYC).", "r²SCAN+U relaxation in a fixed cell, 7 runs (2×2×2 k-mesh, spin-polarised): from 53 s (79 atoms, 7 steps) to 2.1 min (79 atoms, 6 steps) on 16 vCPUs, summing to 10 min.", "r²SCAN+U single point (20 atoms, 32 k-points, spin-polarised): 13 s on 4 vCPUs (Intel Xeon).", "r²SCAN+U single point, 3 runs (spin-polarised): from 14 s (20 atoms, 300 k-points) to 4.4 min (79 atoms, 75 k-points) on 16 vCPUs (AMD EPYC), summing to 8.7 min.", "Together these used 5.2 vCPU-hours.", "Its runs, timed or not, include those on the perfect crystal, but not any shared ones behind its element's energy."]}}